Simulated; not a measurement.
{"material": "AlN with Er on 16.7% of the cation sites, stress-free", "wanted": "its permittivity, stiffness and piezoelectric constants", "series": ["AlN with 8 X on cation sites, in a cell of 48 formula units, stress-free: the element X changes", "AlN with n Er on cation sites, in a cell of 48 formula units, stress-free: the number n changes"], "method": "Plane-wave PAW DFT in our DFT code, at 0 K, in a neutral periodic cell of 48 formula units, Al40Er8N48, with a smooth cutoff centred at 570 eV (510 in HSE06). Structures were searched with the learned potential PET-MAD, and relaxed on the forces of r²SCAN+rVV10. The cations are in one fixed quasi-random arrangement. The cell's a and c are relaxed, and it keeps its hexagonal shape. The 4f shell of Er is held in the core. Values in r²SCAN, PBEsol, LDA and HSE06 are each relaxed again in that functional, on its own lattice. Gaps are between the last filled and the first empty level on four k-points that include Γ, after a search for lower electronic states. Optical permittivities and Born charges are by perturbation theory, on k-points that our DFT code refines. The ions' harmonic response, the stiffness and the Berry phases are by finite differences on the k-point (¼, ¼, ¼), and in HSE06 on those four points.", "definitions": "Permittivities are relative and at fixed strain, stiffnesses are at fixed field, and piezoelectric constants are the proper ones. All are those of one domain, with no part from moving walls, hopping defects or a change of phase. Axis 3 is c, from a cation to the anion that it bonds along c, and the tensors are averaged about it. d33f = e33/C33 and e31f = e31 − e33·C13/C33 are a clamped film's, kt² = e33²/(e33² + ε₀·ε33·C33), and the sound speed is the longitudinal one at open circuit. The effective polar frequency is that at which one vibration with all the Born charges' strength would give the ions' part of the permittivity. The shifts are means along axis 3, for a field or a strain along it, and linearity is tested only there. Coordinations are Hoppe's effective ones.", "known_errors": ["Mean errors of r²SCAN+rVV10 against measurements at room temperature, with marks that were set beforehand: undoped wurtzites' stiffness, 5% on 15 values (mark 10%); undoped wurtzites' piezoelectric constants, 17% on 6 values (mark 20%); undoped wurtzites' static permittivity, 8% on 5 values (mark 15%); AlScN's stiffness, 5% on 14 values (mark 10%) and 8% on 6 changes with doping (mark 50%); AlScN's piezoelectric constants e, 10% on 11 values (mark 20%) and 22% on 2 changes with doping (mark 50%); AlScN's piezoelectric constants d, 13% on 7 values (mark 30%); d33 in wurtzite alloys other than AlScN, 57% on 4 values (mark 30%), which misses; their gain in d33, 37% on 6 changes with doping (mark 50%); AlN alloys' coupling, 36% on 7 values (mark 30%) and 65% on 2 changes with doping (mark 50%), which misses; AlN alloys' sound speed, 6% on 5 values (mark 7%) and 20% on 3 changes with doping (mark 50%); AlN alloys' static permittivity, 19% on 8 values (mark 20%); wurtzites' optical permittivity, 12% on 11 values (mark 10%) and 37% on 5 changes with doping (mark 50%), which misses.", "For AlN and its alloys alone, the sizes were off by these amounts: static permittivity −35 to +15% (9 values); constants e −13 to +24% (14 values); constants d −22 to +28% (9 values); coupling −4 to +94% (7 values); stiffness −16 to +14% (19 values); optical permittivity −6 to −3% (3 values).", "Most alloys' measured values are films' or resonators', and laboratories differ by up to about half, so that error may not all be the method's. Strained films, GaN's piezoelectric constants and hosts other than AlN, GaN and ZnO weren't checked against measurements.", "Against denser k-meshes, in three alloys, the semilocal permittivities, stiffnesses and e33 moved by 0.2% at most, and the shears' e by under 2%.", "In 8 polar cells VASP, along our DFT code's patterns of shifts, differed on average by 12.6% in the ions' part of ε33, 1.2% in e33 and 0.3% in C33.", "In 12 nitride alloys, the standard deviation between two or three quasi-random arrangements was 0 to 8% in e33, 1 to 12% in d33f and 0 to 5% in ε33."], "phases": {"wurtzite": {"static_permittivity_33": {"r²SCAN+rVV10": 11.01, "r²SCAN": 11.05, "PBEsol": 11.73, "LDA": 11.45, "HSE06": 11.02}, "static_permittivity_11": {"r²SCAN+rVV10": 8.87, "r²SCAN": 8.9, "PBEsol": 9.39, "LDA": 9.2, "HSE06": 8.78}, "optical_permittivity_33": {"r²SCAN+rVV10": 4.85, "r²SCAN": 4.83, "PBEsol": 5.3, "LDA": 5.21, "HSE06": 4.7}, "optical_permittivity_11": {"r²SCAN+rVV10": 4.69, "r²SCAN": 4.67, "PBEsol": 5.11, "LDA": 5.04, "HSE06": 4.55}, "e33_C_per_m2": {"r²SCAN+rVV10": 1.79, "r²SCAN": 1.74, "PBEsol": 1.89, "LDA": 1.96, "HSE06": 1.81}, "e31_C_per_m2": {"r²SCAN+rVV10": -0.71, "r²SCAN": -0.69, "PBEsol": -0.74, "LDA": -0.77, "HSE06": -0.72}, "e15_C_per_m2": {"r²SCAN+rVV10": -0.36, "r²SCAN": -0.34, "PBEsol": -0.37, "LDA": -0.39, "HSE06": -0.35}, "d33_pm_per_V": {"r²SCAN+rVV10": 9.4, "r²SCAN": 9.0, "PBEsol": 11.3, "LDA": 11.3, "HSE06": 9.6}, "d31_pm_per_V": {"r²SCAN+rVV10": -4.0, "r²SCAN": -3.8, "PBEsol": -4.7, "LDA": -4.8, "HSE06": -4.1}, "d15_pm_per_V": {"r²SCAN+rVV10": -3.6, "r²SCAN": -3.4, "PBEsol": -4.0, "LDA": -4.1, "HSE06": -3.5}, "d33f_pm_per_V": {"r²SCAN+rVV10": 6.13, "r²SCAN": 5.94, "PBEsol": 7.08, "LDA": 7.03, "HSE06": 6.27}, "e31f_C_per_m2": {"r²SCAN+rVV10": -1.45, "r²SCAN": -1.39, "PBEsol": -1.58, "LDA": -1.66, "HSE06": -1.47}, "thickness_coupling_kt2_percent": {"r²SCAN+rVV10": 10.1, "r²SCAN": 9.6, "PBEsol": 11.4, "LDA": 12.0, "HSE06": 10.4}, "C33_GPa": {"r²SCAN+rVV10": 293, "r²SCAN": 292, "PBEsol": 267, "LDA": 279, "HSE06": 289}, "C11_GPa": {"r²SCAN+rVV10": 324, "r²SCAN": 323, "PBEsol": 304, "LDA": 318, "HSE06": 323}, "C12_GPa": {"r²SCAN+rVV10": 140, "r²SCAN": 137, "PBEsol": 136, "LDA": 144, "HSE06": 139}, "C13_GPa": {"r²SCAN+rVV10": 120, "r²SCAN": 118, "PBEsol": 119, "LDA": 126, "HSE06": 120}, "C44_GPa": {"r²SCAN+rVV10": 99, "r²SCAN": 99, "PBEsol": 91, "LDA": 95, "HSE06": 99}, "sound_speed_along_c_km_per_s": {"r²SCAN+rVV10": 8.32, "r²SCAN": 8.31, "PBEsol": 8.03, "LDA": 8.13, "HSE06": 8.28}, "gap_eV": {"r²SCAN+rVV10": 4.0, "r²SCAN": 4.01, "PBEsol": 3.35, "LDA": 3.57, "HSE06": 4.73}, "lattice_constants_A": {"r²SCAN+rVV10": [3.218, 5.067], "r²SCAN": [3.222, 5.077], "PBEsol": [3.225, 5.067], "LDA": [3.199, 5.024], "HSE06": [3.222, 5.065]}, "what_explains_them_in_r²SCAN+rVV10": {"c_over_a": 1.575, "mean_u": 0.3865, "least_and_most_buckling_of_a_column_A": [0.22, 0.69], "volume_per_cation_site_A3": 22.71, "density_g_per_cm3": 4.706, "by_element": {"Al": {"coordination": 4.0, "bond_A": 1.906, "bader_charge_e": 2.49, "born_charge_11_33_e": [2.58, 2.71], "shift_against_N_pm_per_MV_per_cm": 0.24, "shift_against_N_pm_per_percent_of_strain": 0.87}, "Er": {"coordination": 4.0, "bond_A": 2.189, "bader_charge_e": 1.9, "born_charge_11_33_e": [3.02, 3.28], "shift_against_N_pm_per_MV_per_cm": 0.41, "shift_against_N_pm_per_percent_of_strain": 2.42}, "N": {"coordination": 3.7, "bond_A": 1.923, "bader_charge_e": -2.39, "born_charge_11_33_e": [-2.65, -2.8]}}, "largest_shear_stress_that_the_held_shape_leaves_GPa": 0.6, "effective_polar_frequency_11_33_per_cm": [611, 530], "ions'_part_of_the_permittivity_33": {"linear": 6.16, "between fields of ±1 MV/cm": 6.15}, "with_the_ions_clamped": {"e33_C_per_m2": -0.49, "C33_GPa": 413}, "ions'_part_of_e33_C_per_m2": {"linear": 2.29, "between strains of ±0.5%": 2.29}}}}, "changes": {"from": "AlN, stress-free", "the wurtzite phase's static permittivity along c": {"r²SCAN+rVV10": 1.86, "r²SCAN": 1.88, "PBEsol": 1.94, "LDA": 1.92, "HSE06": 1.87, "methods_agree_on_the_sign": "yes"}, "the wurtzite phase's e33, in C/m²": {"r²SCAN+rVV10": 0.28, "r²SCAN": 0.28, "PBEsol": 0.3, "LDA": 0.32, "HSE06": 0.28, "methods_agree_on_the_sign": "yes"}, "the wurtzite phase's d33 with its plane clamped, in pm/V": {"r²SCAN+rVV10": 2.21, "r²SCAN": 2.13, "PBEsol": 2.6, "LDA": 2.6, "HSE06": 2.25, "methods_agree_on_the_sign": "yes"}, "the wurtzite phase's thickness coupling kt², in %": {"r²SCAN+rVV10": 3.3, "r²SCAN": 3.2, "PBEsol": 3.8, "LDA": 4.1, "HSE06": 3.3, "methods_agree_on_the_sign": "yes"}, "the wurtzite phase's C33, in GPa": {"r²SCAN+rVV10": -91, "r²SCAN": -92, "PBEsol": -87, "LDA": -92, "HSE06": -92, "methods_agree_on_the_sign": "yes"}}, "r²SCAN+rVV10_structure_of_the_wurtzite_phase": {"cell_A": [[9.653, 0.0, 0.0], [0.0, 11.146, 0.0], [0.0, 0.0, 10.133]], "fractional_positions": {"Al": "0.0027 0.0005 0.9998; 0.1623 0.2469 0.9981; 0.9973 0.1617 0.2480; 0.1610 0.4082 0.2460; 0.9926 0.0002 0.5007; 0.1550 0.2509 0.4981; 0.9969 0.1660 0.7494; 0.1605 0.4089 0.7538; 0.0089 0.5045 0.9953; 0.1580 0.7553 0.0032; 0.0042 0.6750 0.2495; 0.1563 0.9243 0.2472; 0.9941 0.4996 0.5079; 0.1529 0.7577 0.5021; 0.9954 0.6684 0.7501; 0.1563 0.9217 0.7548; 0.3279 0.9992 0.0020; 0.4991 0.2513 0.0060; 0.3287 0.1744 0.2449; 0.5080 0.4010 0.2503; 0.5060 0.2437 0.4940; 0.3285 0.1587 0.7533; 0.3298 0.4898 0.0142; 0.4975 0.7531 0.9982; 0.5048 0.9263 0.2542; 0.5106 0.7551 0.5108; 0.4992 0.9195 0.7508; 0.8337 0.2515 0.9937; 0.6710 0.1601 0.2557; 0.6753 0.9971 0.5028; 0.8335 0.2494 0.5065; 0.6681 0.1638 0.7435; 0.8405 0.4189 0.7538; 0.6650 0.4996 0.9984; 0.8449 0.7506 0.9968; 0.8405 0.9198 0.2549; 0.6774 0.5005 0.5119; 0.8353 0.7493 0.5074; 0.6767 0.6728 0.7539; 0.8414 0.9146 0.7471", "Er": "0.3303 0.0042 0.4904; 0.5052 0.4020 0.7481; 0.3279 0.6723 0.2379; 0.3290 0.4917 0.4793; 0.3264 0.6713 0.7493; 0.6695 0.0020 0.9927; 0.8445 0.4131 0.2465; 0.6697 0.6734 0.2466", "N": "0.9975 0.0042 0.1879; 0.1575 0.2462 0.1857; 0.9942 0.1634 0.4401; 0.1309 0.4057 0.4300; 0.9975 0.0053 0.6891; 0.1627 0.2449 0.6910; 0.9979 0.1652 0.9376; 0.1667 0.4113 0.9432; 0.0276 0.5178 0.1798; 0.1471 0.7694 0.1857; 0.9966 0.6632 0.4413; 0.1406 0.9130 0.4320; 0.0035 0.5009 0.6975; 0.1393 0.7654 0.6877; 0.0042 0.6658 0.9364; 0.1649 0.9189 0.9442; 0.3305 0.0057 0.2012; 0.5052 0.2382 0.1931; 0.3283 0.1963 0.4298; 0.5314 0.4051 0.4433; 0.3259 0.9946 0.7067; 0.4955 0.2163 0.6772; 0.3325 0.1670 0.9451; 0.4951 0.4164 0.9618; 0.3356 0.4712 0.2083; 0.5003 0.7782 0.1779; 0.3323 0.6916 0.4658; 0.5225 0.9110 0.4404; 0.3154 0.4857 0.6918; 0.5217 0.7604 0.6958; 0.3278 0.6604 0.9771; 0.4787 0.9100 0.9347; 0.6726 0.9991 0.2092; 0.8318 0.2279 0.1805; 0.6731 0.1620 0.4450; 0.8341 0.4149 0.4639; 0.6728 0.9978 0.6996; 0.8330 0.2516 0.6949; 0.6630 0.1914 0.9277; 0.8392 0.4200 0.9482; 0.6526 0.4900 0.1813; 0.8546 0.7633 0.1830; 0.6698 0.6643 0.4631; 0.8349 0.9127 0.4459; 0.6869 0.5108 0.6996; 0.8369 0.7518 0.6941; 0.6695 0.6698 0.9483; 0.8565 0.9078 0.9318"}}, "run_times": ["one phase's search with PET-MAD, and its r²SCAN+rVV10 relaxations in our DFT code (96 atoms): 157 s on 4 vCPUs (AMD EPYC).", "one phase's search with PET-MAD, and its r²SCAN+rVV10 relaxations in our DFT code (96 atoms): 138 s on 8 vCPUs (AMD EPYC).", "r²SCAN+rVV10 relaxations and responses to fields and strains, for 1 phase, in our DFT code (96 atoms): 864 s on 8 vCPUs (AMD EPYC).", "the phases relaxed again in r²SCAN, in our DFT code, with steps from PET-MAD (96 atoms): 43 s on 4 vCPUs (AMD EPYC).", "r²SCAN relaxations and responses to fields and strains, for 1 phase, in our DFT code (96 atoms): 537 s on 8 vCPUs (AMD EPYC).", "the phases relaxed again in PBEsol, in our DFT code, with steps from PET-MAD (96 atoms): 37 s on 4 vCPUs (AMD EPYC).", "PBEsol relaxations and responses to fields and strains, for 1 phase, in our DFT code (96 atoms): 580 s on 8 vCPUs (AMD EPYC).", "the phases relaxed again in LDA, in our DFT code, with steps from PET-MAD (96 atoms): 42 s on 4 vCPUs (AMD EPYC).", "LDA relaxations and responses to fields and strains, for 1 phase, in our DFT code (96 atoms): 418 s on 8 vCPUs (AMD EPYC).", "HSE06 relaxations and responses to fields and strains, for 1 phase, in our DFT code (96 atoms): 121 s on one H200."]}